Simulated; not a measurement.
{"formula": "K2Au2SnS4", "space_group": "C2/c", "property": "relaxed structure and ground state", "method": {"name": "revPBE", "program": "dft", "in_general": "The crystal is relaxed with density functional theory in a plane-wave PAW code, using revPBE, a GGA functional, with spin. DFT starts from a learned potential's guess (PET-MAD or PET-OMat) where that lies near the starting structure, and from the starting structure too where the guess goes far. A few collinear magnetic orders are tried wherever a moment survives, and the relaxation keeps the starting symmetry unless such an order lowers it. All this is at 0 K, for perfectly ordered crystals, without zero-point energy, spin–orbit coupling, a Hubbard U or long-range dispersion forces."}, "structure": {"cell": {"a": 10.921, "b": 15.856, "c": 8.429, "beta": 112.22}, "sites": [["K", "8f", 0.2177, 0.1296, 0.2835], ["Au", "8f", 0.1376, 0.3354, 0.0479], ["Sn", "4e", 0, 0.8412, 0.25], ["S", "8f", 0.0361, 0.2398, 0.522], ["S", "8f", 0.192, 0.0672, 0.8895]], "relaxed_in": "revPBE", "starting_structure": "a measured one from the Crystallography Open Database", "before_relaxation": {"space_group": "P-1", "cell": {"a": 7.314, "b": 8.212, "c": 9.11, "alpha": 72, "beta": 82.18, "gamma": 68.28}, "sites": [["K", "2i", 0.0293, 0.2549, 0.0792], ["K", "2i", 0.217, 0.186, 0.5796], ["Au", "2i", 0.2678, 0.6694, 0.5781], ["Au", "2i", 0.4683, 0.2877, 0.1703], ["Sn", "2i", 0.3746, 0.7245, 0.1941], ["S", "2i", 0.2133, 0.5036, 0.2557], ["S", "2i", 0.24, 0.9148, 0.3657], ["S", "2i", 0.2774, 0.4171, 0.7811], ["S", "2i", 0.2916, 0.9194, 0.9375]]}}, "values": {"volume_Å3_per_atom": 37.53, "density_g_per_cm3": 3.53, "formation_energy_eV_per_atom": -0.722, "band_gap_eV": 2.07, "least_direct_gap_eV": 2.24, "magnetic_order": "none"}, "measured": ["The calculation began from the structure of COD 4001731 (Liao and Kanatzidis, Chemistry of Materials 5, 1561, 1993)."], "notes_on_the_results": {"notes": ["Relaxed K₂Au₂SnS₄: space group C2/c, 18 atoms in the primitive cell, 37.53 Å³ per atom, 3.53 g/cm³", "The crystal began in space group P-1 with 18 atoms in the primitive cell, and ended within 0.03 Å of this higher symmetry.", "Neighbours: K has 5 S at 3.29 to 3.75 Å and 2 Au at 3.73 and 3.75 Å. Au has 2 S at 2.32 Å (178° apart). Sn has 4 S (2 at 2.45 and 2 at 2.46 Å) [SnS₄ tetrahedron, angles 107 to 117°]. S1 has 1 Au at 2.32 Å, 1 Sn at 2.46 Å (Au–S–Sn 100°) and 3 K (1 at 3.30, 1 at 3.46 and 1 at 3.75 Å). S2 has 1 Au at 2.32 Å, 1 Sn at 2.45 Å (Au–S–Sn 100°) and 2 K at 3.29 and 3.37 Å. The shortest Au–Sn distance is 3.67 Å and Au–Au 3.94 Å.", "DFT ends in this structure from a learned potential's guess, which lay near the starting structure.", "Formation energy: −0.722 eV per atom, from bcc K (space group Im-3m), fcc Au (space group Fm-3m), grey Sn (space group Fd-3m) and orthorhombic S₈ (space group Fddd).", "Magnetism: no moments survive from a start with parallel spins.", "Band gap (revPBE): 2.07 eV, indirect, from the zone-boundary point k = (0, 1, 0) to Γ. The least direct gap is 2.24 eV, at Γ. Here k is in the reciprocal axes of the conventional cell."]}, "run_times": {"this_calculation": ["revPBE single point (18 atoms, 3×3×3 k-mesh, spin-polarised): 44 s on 4 vCPUs (AMD EPYC).", "revPBE relaxation, 3 runs (18 atoms): from 7 s (18 k-points, 2 steps) to 23 s (3×3×3 k-mesh, 16 steps) on 16 vCPUs (AMD EPYC), summing to 45 s.", "revPBE single point with band energies (18 atoms, 18 k-points, bands at 76 k-points): 22 s on 16 vCPUs (Intel Xeon).", "revPBE single point with band energies (18 atoms, 18 k-points, bands at 14 k-points): 32 s on 4 vCPUs (AMD EPYC).", "Together these used 23 vCPU-minutes."]}}